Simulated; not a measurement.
{"formula": "Cu3Mg(OH)6Cl2", "space_group": "P-3m1", "property": "relaxed structure and ground state", "method": {"name": "r²SCAN+D3", "program": "dft", "in_general": "The crystal is relaxed with density functional theory in a plane-wave PAW code, using r²SCAN+D3, with spin. That is r²SCAN, a meta-GGA functional, with the D3(BJ) correction for dispersion forces. DFT starts from a learned potential's guess (PET-MAD or PET-OMat) where that lies near the starting structure, and from the starting structure too where the guess goes far. A few collinear magnetic orders are tried wherever a moment survives, and the relaxation keeps the starting symmetry unless such an order lowers it. All this is at 0 K, for perfectly ordered crystals, without zero-point energy, spin–orbit coupling or a Hubbard U. D3 adds an attraction between pairs of atoms, whose strength goes by their elements and their numbers of neighbours. It is used with Becke–Johnson damping and without its three-body term. D4 has one, but its pair terms differ too, since they depend on charges and have other fitted numbers. In the binding between layers, chains or molecules, that difference outweighed the triples in about half of 38 crystals that we compared. For some elements the pairs' strength can change abruptly with the number of neighbours, which put steps of up to 75 meV per atom in the energies of their measured crystals as we scaled the cells. Such steps turned up with Cr, Mn, Fe, Co, Ni, Ge, Mo, Tc, Ru, Pd, In, Sn, W, Re, Tl and Pb, though seldom with some of them."}, "caution": "Some of these results are doubtful; see the notes after them.", "values": {"volume_Å3_per_atom": 10.54, "density_g_per_cm3": 3.39, "formation_energy_eV_per_atom": -1.211, "band_gap_eV": 1.31, "least_direct_gap_eV": 1.54, "magnetic_order": "ferromagnetic", "net_spin_moment_μB_per_formula_unit": 3.0, "largest_atomic_spin_moment_μB": 0.7}, "structure": {"cell": {"a": 6.198, "c": 5.706}, "sites": [["Cu", "3e", 0.5, 0, 0], ["Mg", "1a", 0, 0, 0], ["O", "6i", 0.1753, 0.8247, 0.1588], ["H", "6i", 0.2001, 0.7999, 0.3229], ["Cl", "2d", "1/3", "2/3", 0.6278]], "relaxed_in": "r²SCAN+D3", "starting_structure": "a measured one from the Crystallography Open Database", "before_relaxation": {"space_group": "P-3m1", "cell": {"a": 6.273, "c": 5.747}, "sites": [["Cu", "3e", 0.5, 0, 0], ["Mg", "1a", 0, 0, 0], ["O", "6i", 0.1759, 0.8241, 0.1558], ["H", "6i", 0.203, 0.797, 0.283], ["Cl", "2d", "1/3", "2/3", 0.6364]]}}, "measured": ["Measured at 293 K: a = 6.273 Å and c = 5.747 Å (Malcherek and Schlüter, Acta Crystallographica B, 2007; COD 2102738). The relaxed volume is 3.1% smaller. In the measured cell, the relaxed fractional coordinates put every atom but H within 0.05 Å of its measured place, and every H within 0.24 Å. A measured place of H is often rough, above all where it was found with X-rays, which hardly see H and put it too near the atom that it is bonded to."], "notes_on_the_results": {"notes": ["Relaxed Cu₃Mg(OH)₆Cl₂: space group P-3m1, 18 atoms in the primitive cell, 10.54 Å³ per atom, 3.39 g/cm³", "Neighbours: Cu has 4 O at 1.97 Å and 2 Cl at 2.78 Å [CuO₄Cl₂ octahedron, uneven bonds, angles 83 to 97°]. Mg has 6 O at 2.09 Å [MgO₆ octahedron, angles 77 to 103°]. O has 1 H at 0.97 Å, 2 Cu at 1.97 Å and 1 Mg at 2.09 Å. H has 1 O at 0.97 Å, and faces 1 Cl at 2.25 Å (O–H···Cl 156°). Cl has 3 H at 2.25 Å on other atoms and 3 Cu at 2.78 Å. The shortest Cu–Cu distance is 3.10 Å and Cu–Mg 3.10 Å.", "The strongest bonds, judged by their lengths, form layers, and the shortest contact between those is H–Cl at 2.25 Å. Between atoms other than H it is O–Cl at 3.17 Å.", "DFT ends in this structure both from the starting structure and from a learned potential's guess.", "Formation energy: −1.211 eV per atom, from fcc Cu (space group Fm-3m), hcp Mg (space group P6_3/mmc), O₂ molecules, H₂ molecules and Cl₂ molecules.", "Magnetism: undecided, since the lowest states are too close to rank with confidence. One has opposed spins and no net moment, and the results here are for another, which is ferromagnetic, with a net moment of 3.00 μB per formula unit (μ₀M = 0.184 T). The moments within atomic spheres, whose radii are about 0.4 of each atom's shortest bond and so grow with it, are Cu 0.70, O 0.07 μB.", "This is the lowest state found from eight collinear starts. On the structure relaxed from parallel spins, rougher runs with fewer k-points give the states these energies in meV per Cu, by the share of Cu–Cu pairs that are opposed: parallel, 0; none at 3.10 Å, none at 5.37 Å and all at 5.71 Å, +0.1; 1/3 at 3.10 Å, 2/3 at 5.37 Å and none at 5.71 Å, +1.9; 2/3 at 3.10 Å, 1/3 at 5.37 Å and all at 5.71 Å, +4.8. With the full k-points, and relaxed only where that promised a gain, the best other state lies 0.1 meV per Cu higher. In the rougher runs, an opposed order at +1.9 meV per Cu has a gap in r²SCAN+D3 that is 0.23 eV wider than parallel spins'. The list leaves out further states, from +4.8 up.", "Band gap (r²SCAN+D3): 1.31 eV, from the top of the valence bands at Γ in the majority spin to the bottom of the conduction bands at M in the other. The least direct gap within one spin is 1.54 eV, at M."]}, "run_times": {"this_calculation": ["r²SCAN+D3 single point, 6 runs: from 8 s (18 atoms, 48 k-points, light settings) to 19 s (36 atoms, 24 k-points, spin-polarised, light settings) on 4 vCPUs (AMD EPYC), summing to 88 s.", "r²SCAN+D3 single point, 4 runs (36 atoms, 24 k-points, spin-polarised, light settings): 7 to 15 s each on 16 vCPUs, summing to 44 s.", "r²SCAN+D3 relaxation, 5 runs (spin-polarised): from 6 s (18 atoms, 48 k-points, 7 steps) to 27 s (36 atoms, 144 k-points, 2 steps) on 16 vCPUs, summing to 64 s.", "r²SCAN+D3 single point with band energies, 2 runs (18 atoms, 288 k-points, spin-polarised): 6 s (bands at 9 k-points) and 9 s (bands at 51 k-points) on 16 vCPUs (AMD EPYC).", "s-dftd3, D3 dispersion energies at several volumes (18 atoms): 2 s on 4 vCPUs (AMD EPYC).", "Together these used 39 vCPU-minutes."]}}